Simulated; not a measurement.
{"formula": "U3O8", "space_group": "Cmmm", "property": "effective masses", "method": {"name": "r²SCAN+U without spin–orbit coupling or phonons, as the bare bands' conductivity masses, averaged over each edge's carriers at 300 K", "program": "The DFT code and BoltzTraP2 26.3.1"}, "notes": ["A carrier's mass is the harmonic mean over directions.", "The distance to the next band is the least at one k-point, among the states within 0.1 eV of the edge.", "The moments are held in their order, which a real crystal may have lost at 300 K. Another order, even of nearly the same energy, can halve or double a heavy mass.", "Values are capped at 50 mₑ. A heavier mass is only rough, and the interpolation's noise can make it far too light.", "These masses can depend strongly on the U, and with the same U two codes differed by a quarter in one of our tests. Real carriers in such a crystal may hop as small polarons, which are left out.", "In reality an actinide's 5f bands are much changed by spin–orbit coupling and by correlation, which are left out, so the figures for any edge that is made of them are only a rough guide.", "The remaining notes are on the crystal's structure and ground state.", "A real form can lie above another if it is made at high pressure or temperature. DFT can also misrank two forms, as r²SCAN puts rutile above anatase, and hcp Co above bcc.", "The ground state's moments on uranium are the spins alone, without the orbital moments that spin–orbit coupling brings. The real moments on uranium, and their order, may be quite different, or they may vanish.", "In our tests on UO₂, CeO₂ and CeF₃, the gap in r²SCAN+U was about 1 to 3 eV too narrow (against the measured gaps in Chen and Kaltsoyannis, J. Phys. Chem. C 126, 11426, 2022; Lukens et al., Chemical Science, 2023; and Itoh et al., Journal of Luminescence, 2009).", "With spin–orbit coupling a gap in r²SCAN+U is usually too narrow, so it needn't be nearer the real one than the gap without.", "r²SCAN+U can choose the wrong magnetic order, or give one to a crystal that really has none."], "caution": "Some of these results are doubtful; see the notes after them.", "values": {"electron_mass_mₑ": 37, "electron_masses_by_direction_mₑ": {"along c": 13, "along b": "over 50", "along a": "over 50"}, "electron_density_of_states_mass_mₑ": 27, "effective_density_of_conduction_states_at_300_K_per_cm3": 3.4e+21, "distance_to_the_next_conduction_band_of_its_spin_eV": 0.0, "hole_mass_mₑ": 42, "hole_masses_by_direction_mₑ": {"along b": 27, "along a": "over 50", "along c": "over 50"}, "hole_density_of_states_mass_mₑ": 16, "effective_density_of_valence_states_at_300_K_per_cm3": 1.6e+21, "distance_to_the_next_valence_band_of_its_spin_eV": 0.0}, "structure": {"cell": {"a": 7.111, "b": 11.467, "c": 4.144}, "sites": [["U", "2a", 0, 0, 0], ["U", "4i", 0, 0.319, 0], ["O", "2b", 0.5, 0, 0], ["O", "2d", 0, 0, 0.5], ["O", "4j", 0, 0.3144, 0.5], ["O", "8p", 0.1814, 0.143, 0]], "relaxed_in": "r²SCAN+U (U = 1 eV on uranium)", "starting_structure": "a calculated one from the Materials Project"}, "ground_state": {"method": "r²SCAN+U", "program": "dft", "energy_above_hull_meV_per_atom": 6, "magnetic_order": "antiferromagnetic"}, "notes_on_the_results": {"notes": ["Electrons: 12.6 mₑ along c, 770 along b and 1600 along a, with a harmonic mean of 36.9. Their density-of-states mass, with all bands and valleys, is 26.5 mₑ. At the edge's own wavevector, the next band of its spin lies 0.08 eV higher. Among the states within 0.1 eV of the edge, that vertical distance falls to zero.", "Holes: 27.1 mₑ along b, 53 along a and 61 along c, with a harmonic mean of 41.5. Their density-of-states mass, with all bands and valleys, is 16.3 mₑ. At the edge's own wavevector, the next band of its spin lies 0.06 eV lower. Among the states within 0.1 eV of the edge, that vertical distance falls to zero.", "HSE06 puts a band edge in another valley, so the masses may differ from these.", "The gap of these bands, 1.32 eV, is well under HSE06's, 2.65, so their edges may be other states than the real ones, or have other shapes.", "The magnetic cell is twice as large as the crystal's primitive cell. That folds the bands, so the next band can be the same one, brought from another wavevector.", "The remaining notes are on the crystal's structure and ground state.", "The crystal's relaxation began in space group Cmcm with 22 atoms in the primitive cell, and ended within 0.03 Å of the higher symmetry of space group Cmmm.", "The crystal lies 6 meV per atom above another structure of this formula, a measured one (COD 2107047) in space group Cmcm."], "on_the_method": {"known_error": "We have no test on magnets or on bands as narrow as its electrons' and holes', whose masses depend strongly on the functional and the U, and whose real carriers often hop as small polarons."}}, "run_times": {"this_property": ["r²SCAN+U single point with band energies, 5 runs (22 atoms, 128 k-points, spin-polarised): from 35 s (bands at 26 k-points) to 7.5 min (bands at 320 k-points) on 16 vCPUs (AMD EPYC), summing to 16 min.", "BoltzTraP2, band interpolation and Boltzmann transport (22 atoms, 14 bands, 273 irreducible k-points): 5 s on 4 vCPUs (Intel Xeon).", "Together these used 4.3 vCPU-hours."]}}